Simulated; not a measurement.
{"formula": "MnRhTiS4", "space_group": "Cm", "property": "magnetocrystalline anisotropy and orbital moments", "method": {"name": "r²SCAN with spin–orbit coupling, in the projected form, by second variation, summed by tetrahedra", "program": "dft", "known_error": "On 20 ferromagnetic metals in our tests, given their measured structures and orders, it had the measured easy direction for 16 and the anisotropy constant within a factor of two for 10, but another order can reverse its sign. r²SCAN has no unique form for spins that can tilt. On 60 random magnets with small cells, in the DFT code but with smearing, older PAW data and coarser k-meshes, the spin–orbit part in its multicollinear form, which we trust less, differed from the projected form's by a median of 21%, and had the other sign for 6. In the projected form, second variation came within 10% of self-consistent runs for 56 of the 58 of those that had both."}, "notes": ["The anisotropy field is 2K/M, the magnetic hardness is √(K/μ₀M²), and the bound on the energy product is for a coercivity as large as that field.", "The anisotropy is for 0 K, and includes the dipolar energy. We haven't tested the orbital moments against measurements.", "The remaining notes are on the crystal's structure and ground state.", "Without a U, r²SCAN can turn an insulating sulfide or selenide with moments into a metal, as r²SCAN did GaV₄S₈ in our tests, though most such metals had no gap in HSE06 either.", "r²SCAN can give a metal moments that are too large, or that the real one lacks, and can choose the wrong order."], "values": {"anisotropy_constant_MJ_per_m3": 0.11, "anisotropy_energy_meV_per_magnetic_atom": 0.081, "easy_axis": "[−0.56 0 1]", "hard_axis": "[0.42 0 1]", "direction_is_clear_of_the_k_point_error": true, "anisotropy_field_T": 0.7, "magnetic_hardness_parameter": 0.95, "bound_on_the_energy_product_kJ_per_m3": 30, "spin_magnetisation_T": 0.39, "orbital_moments_μB": {"spins along [−0.56 0 1]": {"Mn": 0.006, "Rh": 0.02, "Ti": 0.0}, "spins along b": {"Mn": 0.003, "Rh": 0.022, "Ti": 0.005}}}, "structure": {"cell": {"a": 12.959, "b": 3.466, "c": 5.922, "beta": 115}, "sites": [["Mn", "2a", 0, 0, 0], ["Rh", "2a", 0.2566, 0, 0.2907], ["Ti", "2a", 0.7417, 0, 0.6902], ["S", "2a", 0.1157, 0, 0.4576], ["S", "2a", 0.3565, 0, 0.0141], ["S", "2a", 0.6401, 0, 0.9884], ["S", "2a", 0.8785, 0, 0.5364]], "relaxed_in": "r²SCAN", "starting_structure": "a calculated one from the Open Quantum Materials Database"}, "ground_state": {"method": "r²SCAN", "program": "dft", "energy_above_hull_meV_per_atom": 58, "magnetic_order": "ferrimagnetic"}, "notes_on_the_results": {"notes": ["Spin–orbit coupling is added to the collinear state by second variation. In r²SCAN the spin moments within atomic spheres are Mn 4.09, Rh −0.25, Ti −0.09 μB.", "The easiest direction is [−0.56 0 1]. Spins along b cost 0.081 meV per magnetic atom more, and along [0.42 0 1], the hardest, 0.343. The barrier between the first two is K = 0.108 MJ/m³, to within about 0.011 from the k-points and how they are summed.", "In meV per magnetic atom, the energy along b less that along [−0.56 0 1] is made of +0.126 from spin–orbit coupling in second variation with smearing, +0.017 from removing the smearing and −0.062 from the dipolar fields between the atoms (without a sample's shape). Half the change in each element's spin–orbit energy is Mn +0.006, Rh +0.158, Ti −0.006, S −0.037. That splits what two elements cause together equally between them, and would add up to the first part if second order were exact.", "Orbital moments are means over a site's atoms, projected on orthogonalised (Löwdin) atomic orbitals, in second variation, and positive where parallel to the atom's spin.", "The dipolar part is summed over the spin density of the run without spin–orbit coupling. It leaves out each atom's field on itself, taking an atom to be all the points that lie nearest to it.", "In its projected form, r²SCAN sees the spin density only along the direction that is being tested, so a tilt of the spins away from that direction has no exchange field.", "The finest k-mesh has 3,072 points. The directions' energies are summed on it by tetrahedra, which have no smearing but converge more slowly with the k-mesh. The density, the spin and orbital moments and the elements' shares have a Gaussian smearing of 0.1 eV. The PAW data and the cutoff, of 528 eV, are the defaults of the DFT code."]}, "run_times": {"this_property": ["r²SCAN single point (7 atoms, 384 k-points, spin-polarised): 47 s on 4 vCPUs (Intel Xeon).", "NumPy and SciPy, dipolar sum over the spin density: 5 s on 4 vCPUs (Intel Xeon).", "r²SCAN single point with force-theorem magnetic anisotropy, continued from the converged state, 2 runs (7 atoms, 384 k-points, spin-polarised): 1.9 min and 7.4 min (3,072-point k-mesh for the non-self-consistent bands) on 4 vCPUs (Intel Xeon).", "Together these used 41 vCPU-minutes."]}}